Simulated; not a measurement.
{"formula": "Cs6PaO6", "space_group": "R-3", "property": "relaxed structure and formation energy", "method": {"name": "r²SCAN+rVV10", "program": "dft", "known_error": "On compounds of Pa to Cm in our tests, with or without rVV10, it missed over 50 measured formation enthalpies by 0.07 to 0.08 eV per atom and 147 volumes by 2.2% on average. Its competing phases and elements may have used any of our builds. Put on one zero, their energies agreed within 0.13 meV per atom in nine of ten, but about one magnetic run in fifty ended in another state."}, "notes": ["A learned potential took the relaxation's first steps, and DFT finished it. No distortion of lower symmetry was looked for, except any that an order of spins or orbitals brings, so the crystal may be unstable against one.", "The hull is built from a list of measured and predicted phases of these elements, in the same method. Most of those were relaxed by a learned potential and then loosely by DFT, which in a few left the potential's cell as it was.", "In our tests the cohesive energies of Th to Cm missed by up to 1 eV per atom.", "The states at the Fermi level are averaged over about 0.1 eV.", "The formation energy is relative to bcc Cs, tetragonal Pa and O₂ molecules.", "Our list of phases has no other structure of this formula, so none was compared.", "Few compounds of Pa have been made, so a missing competing phase is likelier than usual.", "Protactinium has no stable isotope, so this crystal is radioactive.", "Without a U, r²SCAN+rVV10 can turn an insulating oxide or halide with moments into a metal.", "r²SCAN+rVV10 can give a metal moments that are too large, or that the real one lacks, and can choose the wrong order."], "caution": "Some of these results are doubtful; see the notes after them.", "values": {"formation_energy_eV_per_atom": -2.101, "energy_above_hull_meV_per_atom": 0, "cohesive_energy_eV_per_atom": 4.3, "band_gap_eV": 0.0, "states_at_fermi_level_per_eV_per_atom": 0.54, "unenhanced_sommerfeld_coefficient_mJ_per_K2_per_mol_of_atoms": 1.27, "density_g_per_cm3": 5.84, "volume_Å3_per_atom": 24.58, "magnetic_order": "ferromagnetic", "kind_of_order_is_decided_in_this_method": false, "net_moment_μB_per_formula_unit": 1.0, "formation_energy_with_spin_orbit_eV_per_atom": -2.13, "band_gap_with_spin_orbit_eV": 0.0, "states_at_fermi_level_with_spin_orbit_per_eV_per_atom": null, "dimensions_of_bonding": 3, "is_polar": false, "nearest_neighbours_Å": {"Pa–O": 2.17, "Cs–O": 2.83}, "neighbours": {"Cs": "5 O (4 at 2.83 to 2.97 and 1 at 3.43 Å)", "Pa": "6 O at 2.17 Å [PaO₆ octahedron]", "O": "1 Pa at 2.17 Å and 5 Cs (4 at 2.83 to 2.97 and 1 at 3.43 Å)"}, "shortest_distances_of_other_pairs_Å": {"Cs–Cs": 3.88}, "lowest_mixture_of_other_formulas": [{"formula": "Cs5PaO5", "space_group": "C2/c", "share_of_atoms": 0.846, "formation_energy_eV_per_atom": -2.261, "structure_is_by_analogy": true}, {"formula": "Cs2O2", "space_group": "Immm", "share_of_atoms": 0.154, "formation_energy_eV_per_atom": -1.225, "structure_is_from": "the Materials Project"}], "energy_above_that_mixture_meV_per_atom": 0}, "structure": {"cell": {"a": 10.711, "c": 9.649}, "sites": [["Cs", "18f", 0.0444, 0.2448, 0.6653], ["Pa", "3a", 0, 0, 0], ["O", "18f", 0.0305, 0.18, 0.1281]], "relaxed_in": "r²SCAN+rVV10", "before_relaxation": {"source": "a guess, made by putting other elements into another crystal's structure, and relaxing or resizing it with learned potentials", "space_group": "R-3", "cell": {"a": 10.791, "c": 9.916}, "sites": [["Cs", "18f", 0.0448, 0.2454, 0.6716], ["Pa", "3a", 0, 0, 0], ["O", "18f", 0.0315, 0.1791, 0.1261]]}}, "notes_on_the_results": {"notes": ["The values with spin–orbit coupling rest on a further run, with no atom moved and the spins started along c. All the others leave it out. With Pa to Cm we haven't tested the coupling's effect on the formation energy against measurement, and it can differ much between functionals and between programs. The states vary steeply with energy near the Fermi level, so their average can be far from the density at that level itself.", "The relaxed crystal is itself among the listed phases, one built by analogy with a form of Li₆UO₆.", "The magnetic order is undecided, since a rougher run with opposed spins, which are slight within the atomic spheres, ended near or below parallel spins and wasn't followed up.", "Its Fermi level lies about 0.2 eV below a gap of about 2.6 eV, with 1 hole between them for every 13 atoms."]}, "run_times": {"relaxation_and_ground_state": ["The learned potential PET-MAD, first guess at the structure, which DFT may not use (13 atoms): 11 s on 4 vCPUs (AMD EPYC).", "r²SCAN+rVV10 single point, 2 runs (13 atoms): 11 s (81 k-points, light settings) and 16 s (54 k-points, spin-polarised) on 4 vCPUs (Intel Xeon).", "r²SCAN+rVV10 single point, 11 runs: from 8 s (13 atoms, 81 k-points, spin-polarised, light settings) to 37 s (26 atoms, 50 k-points, spin-polarised, light settings) on 16 vCPUs, summing to 2.7 min.", "r²SCAN+rVV10 relaxation, 2 runs (13 atoms): 14 s (144 k-points, 4 steps) and 19 s (128 k-points, spin-polarised, 6 steps) on 16 vCPUs.", "r²SCAN+rVV10 single point with band energies, 2 runs (13 atoms, 7×7×7 k-mesh, spin-polarised): 21 s (bands at 138 k-points) and 71 s (bands at 31 k-points) on 16 vCPUs.", "r²SCAN+rVV10 single point with density of states (13 atoms, 81 k-points, 648-point k-mesh for the density of states, spin-polarised): 14 s on 16 vCPUs (AMD EPYC).", "r²SCAN+rVV10+SOC single point with density of states (13 atoms, 81 k-points, 648-point k-mesh for the density of states): 37 s on 16 vCPUs (AMD EPYC).", "Together these used 92 vCPU-minutes."]}}